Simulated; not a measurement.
{"formula": "FeOTe", "space_group": "Pmma", "property": "magnetic ordering temperature, exchange couplings and magnons", "method": {"name": "r²SCAN linear response, with a classical Monte Carlo", "program": "The DFT code and UppASD 6.0.2"}, "notes": ["These values belong to the calculated collinear order, which may well not be the real one, and another order would have others.", "The spins are turned slightly, with all the electrons free to relax, and the energy is mapped on E = −Σ J e·e over pairs of unit vectors, so a positive J favours parallel spins.", "The model leaves out anisotropy, which can hold a collinear order against a small gain.", "The Curie–Weiss temperature is much rougher than an ordering temperature, and can have the wrong sign where couplings compete.", "A coupling's neighbours are the number of such pairs that an atom of its first site has, on average.", "The values leave out spin–orbit coupling.", "The remaining notes are on the crystal's structure and ground state.", "Without a U, r²SCAN+rVV10 can turn an insulating oxide or halide with moments into a metal.", "r²SCAN+rVV10 can give a metal moments that are too large, or that the real one lacks, and can choose the wrong order."], "caution": "Some of these results are doubtful; see the notes after them.", "structure": {"cell": {"a": 4.439, "b": 5.799, "c": 3.898}, "sites": [["Fe", "2e", 0.25, 0, 0.2469], ["O", "2e", 0.25, 0, 0.7474], ["Te", "2f", 0.25, 0.5, 0.2504]], "relaxed_in": "r²SCAN+rVV10", "starting_structure": "a calculated one, made by putting other elements into a structure from the Materials Project or the Crystallography Open Database and relaxing it with the learned potential PET-OMat"}, "values": {"neel_temperature_K": null, "mean_field_temperature_K": null, "curie_weiss_temperature_K": -578, "model_keeps_the_order": false, "magnon_bandwidth_meV": null, "mean_spins_with_what_they_induce_μB": {"Fe": 4.2}, "chief_couplings": [{"pair": "Fe–Fe", "distance_Å": 2.94, "neighbours": 2, "spins": "opposed", "J_meV": 3.1}, {"pair": "Fe–Fe", "distance_Å": 2.97, "neighbours": 2, "spins": "parallel", "J_meV": 2.4}, {"pair": "Fe–Fe", "distance_Å": 3.9, "neighbours": 2, "spins": "opposed", "J_meV": -36.3}, {"pair": "Fe–Fe", "distance_Å": 4.44, "neighbours": 2, "spins": "parallel", "J_meV": -16.4}, {"pair": "Fe–Fe", "distance_Å": 5.8, "neighbours": 2, "spins": "opposed", "J_meV": -28.9}, {"pair": "Fe–Fe", "distance_Å": 6.51, "neighbours": 4, "spins": "parallel", "J_meV": 1.5}, {"pair": "Fe–Fe", "distance_Å": 6.51, "neighbours": 4, "spins": "opposed", "J_meV": 0.9}]}, "ground_state": {"method": "r²SCAN+rVV10", "program": "dft", "energy_above_hull_meV_per_atom": 217, "magnetic_order": "antiferromagnetic", "kind_of_order_is_decided_in_this_method": false}, "notes_on_the_results": {"notes": ["An oxide or a halide without a gap is often a false metal, whose couplings can be far from the real crystal's.", "In this calculation it is a metal. The moment on O (0.13 μB) counts as induced, and not as a spin. Induced moments are by Hirshfeld's partitioning.", "All of one atom's couplings add up to: Fe +107 meV. In such a sum each counts as positive where it favours this order. The model fades them out between 12 and 24 Å, and each sum is of the faded ones, though the chief couplings are given whole. In the model, parallel spins lie 128 meV per spin above this order, with the structure held.", "Cooled in UppASD, the model ends in a spiral or canted state, 26 meV per spin below this order. That gain is 32.7% of the cooled state's energy. In that state the Fe–Fe pairs at 2.94 Å that are opposed in this order have a mean cosine of 0.00, and the Fe–Fe pairs at 4.44 Å that are parallel in this order have a mean cosine of −1.00.", "In a classical Monte Carlo (UppASD) the cooled state orders at 432 K, against 617 K in mean field. Since that state isn't the collinear order that was calculated, neither of its temperatures is given as a value. Couplings from small turns may not hold so far from the calculated order, so they suggest only that turning some spins would lower it. The order's stiffness depends on distant couplings, which fade out of the model between 12 and 24 Å, so the Monte Carlo's figure is rough.", "The response is on a k-mesh of 539 points, with a smearing of 0.1 eV.", "A metal's distant couplings converge slowly. In our test on 142 metals of up to 16 atoms, by the force theorem, a k-mesh 1.5 times as fine, with the couplings faded out by 36 Å, changed the mean-field temperature by a median 1%. It changed those stiffnesses and magnon speeds that we would give as values by a median 3%, and one in ten by over 14%, and it reversed the order's stability against small turns in 9 of the metals.", "The remaining notes are on the crystal's structure and ground state.", "The crystal's structure is within 0.1 Å of space group Cmmm.", "The crystal's relaxation began in space group P4/nmm with 6 atoms in the primitive cell, and didn't keep that symmetry.", "Another structure of this formula, one from Alexandria in space group Pm, lies 73 meV per atom below the crystal.", "Against the structure on which the magnetic orders were first compared, the lowest one's relaxation strains the crystal by up to 7.1%.", "The magnetic order is in doubt, since the runs that ranked the orders may have filled the orbitals differently."]}, "run_times": {"this_property": ["r²SCAN single point (12 atoms, 72 k-points, spin-polarised, light settings): 13 s on 4 vCPUs (AMD EPYC).", "r²SCAN single point with exchange couplings (12 atoms, 539 k-points, spin-polarised): 8.7 min on 16 vCPUs (Intel Xeon).", "UppASD, classical Heisenberg Monte Carlo temperature scan with the model's ground state (4 spins and 2,276 couplings per cell, supercells of some thousands of spins): 10 min on 2 vCPUs (AMD EPYC).", "Together these used 2.7 vCPU-hours."]}}